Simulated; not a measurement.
{"formula": "PbZrO3", "space_group": "Pm-3m", "property": "core-level binding energy in X-ray photoemission", "of": {"line": "Pb 4f7/2"}, "method": {"name": "HSE06 without the valence electrons' spin–orbit coupling, with a core electron taken out of one atom in a supercell of 40 atoms, and the valence electrons relaxed (ΔSCF)", "program": "dft", "known_error": "In our tests without moments, this calculation in HSE06 put 15 measured lines of elements past Ti too low by 0.4 to 2.8 eV, so only differences between one element's crystals should be set against measurements."}, "notes": ["The hole leaves the supercell charged. The DFT code adds 0.40 eV for its periodic images, with the electrons' permittivity of 6.2 that it gives in r²SCAN.", "Counted from the valence band's top, an energy tells as much of that top as of the atom's charge, and a spectrum that is counted from the Fermi level would lie higher.", "The energies are the calculation's own, with no measured line to set their scale. In the supercell, the DFT code's search for a lower state of the electrons was off. Satellites, vibrations and surfaces are left out.", "The remaining notes are on the crystal's structure and ground state.", "The gap in r²SCAN is typically 20 to 30% too narrow, by our tests.", "With spin–orbit coupling a gap in r²SCAN is usually too narrow, so it needn't be nearer the real one than the gap without."], "caution": "The crystal's structure or ground state is in some doubt; see the notes after the results.", "structure": {"cell": {"a": 4.16}, "sites": [["Pb", "1a", 0, 0, 0], ["Zr", "1b", 0.5, 0.5, 0.5], ["O", "3c", 0, 0.5, 0.5]], "relaxed_in": "r²SCAN", "starting_structure": "a calculated one from the Materials Project"}, "values": {"binding_energy_from_the_valence_band_top_eV": 135.3, "counted_from": "the valence band's top"}, "ground_state": {"method": "r²SCAN", "program": "dft", "energy_above_hull_meV_per_atom": 92, "magnetic_order": "none"}, "notes_on_the_results": {"notes": ["The same calculation in plain r²SCAN gives 136.92 eV. Part of that difference is the core's own, and alike in all of the element's crystals.", "The remaining notes are on the crystal's structure and ground state.", "Another structure of this formula, a measured one (COD 2003071) in space group Pbam, lies 58 meV per atom below the crystal."]}, "run_times": {"this_property": ["HSE06 single point (5 atoms, 4×4×4 k-mesh): 8 s on 16 vCPUs (AMD EPYC).", "r²SCAN DFPT permittivity and Born charges with their ground state (5 atoms, 256 k-points, further k-points of its own for the field's response): 10 s on 4 vCPUs (AMD EPYC).", "pydefect, image-charge correction: 1 s on 4 vCPUs (Intel Xeon).", "HSE06 ΔSCF core-level binding energy from a ground state and a spin-polarised core-hole run (40 atoms, 2×2×2 k-mesh): 4.0 min on 16 vCPUs (AMD EPYC).", "r²SCAN single point (5 atoms, 4×4×4 k-mesh): 5 s on 4 vCPUs (AMD EPYC).", "r²SCAN ΔSCF core-level binding energy from a ground state and a spin-polarised core-hole run (40 atoms, 2×2×2 k-mesh): 17 s on 16 vCPUs (AMD EPYC).", "Together these used 72 vCPU-minutes."]}}